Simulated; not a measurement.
{"formula": "CsLiZnPo2", "space_group": "I-4m2", "property": "spin–orbit splittings at the band edges", "method": {"name": "r²SCAN with spin–orbit coupling", "program": "dft", "known_error": "In our tests on 11 semiconductors with no atom heavier than tellurium, r²SCAN's split-off energies were typically 5% under the measured ones (in Carrier and Wei, arXiv:cond-mat/0403409), while its gaps are usually too narrow, and its spin splittings have had only one test against measurement (Sakano et al., arXiv:1205.3005)."}, "notes": ["The bands, and so the gap, were made self-consistent with spin–orbit coupling, with no atom moved.", "The remaining notes are on the crystal's structure and ground state.", "Nearly all the compounds of Po from which the hull is built are copies of like elements' compounds, so a missing competing phase is likelier than usual.", "The ground state's two gaps alone don't show whether spin–orbit coupling has inverted the bands.", "Without spin–orbit coupling, the gap in r²SCAN+rVV10 of a compound of Pb, Bi or Po can be far wider than the real one, as it is in PbTe and Bi₂Te₃.", "With spin–orbit coupling a gap in r²SCAN+rVV10 is usually too narrow, unless the bands are inverted, so it needn't be nearer the real one than the gap without."], "caution": "Some of these results are doubtful; see the notes after them.", "values": {"r²SCAN_gap_without_the_coupling_eV": 1.27, "r²SCAN_gap_with_the_coupling_eV": 0.57, "valence_top_at": "Γ", "conduction_bottom_at": "Γ", "valence_spin_splitting_meV": 3, "valence_spin_splitting_coefficient_α_eV_Å": 0.34, "conduction_spin_splitting_meV": 5, "conduction_spin_splitting_coefficient_α_eV_Å": 0.47}, "structure": {"cell": {"a": 4.572, "c": 15.733}, "sites": [["Cs", "2a", 0, 0, 0], ["Li", "2c", 0, 0.5, 0.25], ["Zn", "2d", 0, 0.5, 0.75], ["Po", "4e", 0, 0, 0.3544]], "relaxed_in": "r²SCAN+rVV10", "starting_structure": "a guess, made by putting other elements into another crystal's structure, with its cell estimated from like compounds, by learned potentials and a fit to DFT's volumes"}, "ground_state": {"method": "r²SCAN+rVV10", "program": "dft", "energy_above_hull_meV_per_atom": 0, "magnetic_order": "none"}, "notes_on_the_results": {"notes": ["In so narrow a gap the coupling may have inverted the bands, which this calculation doesn't check.", "Without the coupling, the valence edge at Γ has three levels within 77 meV. With it, the second pair of levels there lies 48 meV lower than the first, and the third 1.71 eV lower. The closest fit to one threefold level has a split-off energy of 1.69 eV. That doesn't count as a value, since without the coupling another level lies 1.48 eV lower, and the coupling here may be strong enough to mingle the two.", "Without the coupling, the conduction edge isn't a threefold level that lies clear of the other bands, so it gets no split-off energy.", "Spins at the valence edge: the band's two branches lie 3.4 meV apart. The edge lies 0.005 Å⁻¹ from Γ, where time reversal makes them meet, and under 1 meV higher than the band there. Near Γ they part by 2αk, with a linear coefficient α of 0.34 eV Å across [0 0 1] and next to nothing along it. The two branches carry next to no spin.", "Spins at the conduction edge: the band's two branches lie 4.8 meV apart. The edge lies 0.005 Å⁻¹ from Γ, where time reversal makes them meet, and 1.3 meV lower than the band there. Near Γ they part by 2αk, with a linear coefficient α of 0.47 eV Å across [0 0 1] and next to nothing along it. The spins turn the opposite way to k as k goes round the point, in Dresselhaus's pattern. Their component along any one axis makes up at most 50% of their squared length, with each direction of k weighted by its splitting squared. Rashba's pattern makes up 0% of the spins' squared length, with the same weights."]}, "run_times": {"this_property": ["r²SCAN single point, 2 runs (5 atoms): 8 s (75 k-points) and 13 s (243 k-points) on 4 vCPUs (Intel Xeon).", "r²SCAN single point with band energies, 4 runs (5 atoms, 75 k-points): from 9 s (bands at 3 k-points) to 20 s (bands at 54 k-points) on 4 vCPUs (Intel Xeon), summing to 49 s.", "r²SCAN+SOC single point with band energies (5 atoms, 75 k-points, with a search for the band edges over many further k-points): 80 s on 16 vCPUs (Intel Xeon).", "Together these used 26 vCPU-minutes."]}}